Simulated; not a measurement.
{"formula": "Ti3Pd4P4", "space_group": "Pm", "property": "optical response and colour of a metal", "method": {"name": "r²SCAN", "program": "dft", "known_error": "In our tests on 21 metals, its reflectance near 633 nm missed the measured one by 4 percentage points in the median, but by 19 to 28 in copper, TiN and AuAl₂, and in an earlier test by 38 in VN."}, "notes": ["The spectrum is that of independent particles, without local fields or spin–orbit coupling. The free electrons' damping isn't calculated, but taken as 0.1 eV. The transitions between bands are smeared by 0.1 eV, and their lifetimes, which would smooth peaks and dips, are left out.", "A reflectance is a flat surface's at normal incidence, and the colour is that of its mirror reflection in daylight. They and ε are means over polarisations. The film is free-standing and has that mean ε, and the sunlight is AM1.5G. The sphere is far smaller than the wavelength, and a value for a range is a mean over photon energy."], "caution": "Some of these results are doubtful; see the notes after them.", "values": {"unscreened_plasma_energy_of_free_electrons_eV": null, "polarisation_of_plasmon_and_onset": "none, as they are those of the mean ε", "lowest_plasmon_eV": null, "interband_onset_eV": null, "reflectance_percent": {"450 nm": 49, "550 nm": 52, "633 nm": 53, "650 nm": 53}, "permittivity_at_633_nm": {"ε1": 4.6, "ε2": 23}, "interband_ε2": {"0.5 eV": 32, "0.75 eV": 34, "1 eV": 36, "1.25 eV": 33, "1.5 eV": 27, "2 eV": 22, "3 eV": 15, "5 eV": 6.9}, "colour_CIELAB": {"L*": 77, "a*": 0, "b*": 3, "C*": 3}, "sunlight_absorbed_by_an_opaque_piece_percent": 46, "daylight_through_a_10_nm_film_percent": 21, "width_of_hyperbolic_range_eV": 0.0, "absorption_of_a_small_sphere_in_water_um2_per_um3": {"400 to 700 nm": 14, "700 to 1350 nm": 3.9}, "mean_interband_ε2_from_800_to_2500_nm": 33}, "structure": {"cell": {"a": 6.256, "b": 3.691, "c": 7.29, "beta": 91.3}, "sites": [["Ti", "1a", 0, 0, 0], ["Ti", "1a", 0.4991, 0, 0.1443], ["Ti", "1b", 0.5735, 0.5, 0.5073], ["Pd", "1a", 0.385, 0, 0.7622], ["Pd", "1a", 0.8925, 0, 0.3953], ["Pd", "1b", 0.1841, 0.5, 0.2664], ["Pd", "1b", 0.6788, 0.5, 0.8864], ["P", "1a", 0.3049, 0, 0.4453], ["P", "1a", 0.8027, 0, 0.705], ["P", "1b", 0.2714, 0.5, 0.9503], ["P", "1b", 0.7809, 0.5, 0.2017]], "relaxed_in": "r²SCAN", "starting_structure": "a calculated one from the Open Quantum Materials Database"}, "ground_state": {"method": "r²SCAN", "program": "dft", "energy_above_hull_meV_per_atom": 25, "magnetic_order": "none"}, "notes_on_the_results": {"notes": ["In this method it is a semimetal, whose few free carriers depend on how the Fermi level is smeared. Their plasma energy comes out about 1.1 eV (1.4 at 21° from a, 1.0 along b and 0.9 at 20° from c), which is too rough to count as a value, and the plasmon gets none either.", "Up to 8 eV, the mean ε₂ of the transitions between bands has a local peak of 36 at 1.0 eV. It is already over 1 at 0.3 eV, the lowest energy that is looked at, so no onset is given.", "At 633 nm, depending on the polarisation, the reflectance runs from 50 to 55%, a contrast of 6 points by the unrounded values.", "The absorption of a small sphere of it in water has no strong, clear peak between 0.5 and 5 eV, but rises to 60 μm² per μm³ by 5 eV. The sphere's plasmon needs ε₁ near −3.5 and a small ε₂.", "From 2.48 eV to 3.83 eV, ε₁ is negative for one polarisation and positive for another, and that is the widest of several such stretches. But to count as hyperbolic it has to be larger in size than ε₂ in both, and no such range is 0.05 eV wide. Within that stretch it comes nearest at 3.64 eV, where ε is −1.5 + 11i at 22° from c and 1.2 + 11i at 21° from a."]}, "run_times": {"this_property": ["r²SCAN single point with independent-particle optics (11 atoms, 360 k-points, 180-point k-mesh for the optics, 152 bands, k·p interpolation between the k-points): 49 s on 16 vCPUs (AMD EPYC)."]}}